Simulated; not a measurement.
{"formula": "Sr5SeS4", "space_group": "C2/m", "property": "electronic permittivity and Born charges", "method": {"name": "HSE06 perturbation theory, with the ions held, on the structure from r²SCAN+rVV10", "program": "dft", "known_error": "In our tests of HSE06 on 19 crystals without moments, the electronic permittivity was typically 2% from the measured one, and at worst 35% too low."}, "notes": ["The indices and the reflectance, at normal incidence, hold well below the gap and above the vibrations, and the polarisability is by Clausius and Mossotti's relation. A single permittivity is a mean over directions, and the single index and the reflectance follow from the mean electronic permittivity. The principal indices are listed lowest first, and the birefringence is their spread.", "Tensors have x along a and y in the plane of a and b, and a Born tensor is that of the atom at its site's listed position, with a row for each direction of the field. An element's sites are numbered in the structure's order.", "The structure's stability wasn't tested in HSE06.", "The remaining notes are on the crystal's structure and ground state.", "The gap in r²SCAN+rVV10 is typically 20 to 30% too narrow, by our tests."], "caution": "Some of these results are doubtful; see the notes after them.", "values": {"electronic_permittivity": 4.29, "refractive_index": 2.07, "principal_refractive_indices": [2.07, 2.071, 2.072], "birefringence": 0.002, "reflectance_below_the_gap": 0.122, "electronic_polarisability_Å3_per_formula_unit": 34.8, "electronic_permittivity_tensor": [[4.29, 0, 0], [0, 4.29, 0], [0, 0, 4.29]], "born_charges_e": [{"site": "Sr1", "mean": 2.37, "tensor": [[2.36, 0, -0.01], [0, 2.36, 0], [0, 0, 2.39]]}, {"site": "Sr2", "mean": 2.36, "tensor": [[2.34, 0, 0.03], [0, 2.34, 0], [0.03, 0, 2.39]]}, {"site": "Sr3", "mean": 2.34, "tensor": [[2.36, 0, -0.02], [0, 2.36, 0], [-0.03, 0, 2.31]]}, {"site": "Se", "mean": -2.24, "tensor": [[-2.25, 0, 0.01], [0, -2.25, 0], [0.01, 0, -2.22]]}, {"site": "S1", "mean": -2.38, "tensor": [[-2.4, 0, 0.01], [0, -2.39, 0], [0.01, 0, -2.37]]}, {"site": "S2", "mean": -2.38, "tensor": [[-2.36, 0, -0.01], [0, -2.37, 0], [-0.02, 0, -2.41]]}]}, "structure": {"cell": {"a": 14.216, "b": 4.285, "c": 10.502, "beta": 119.5}, "sites": [["Sr", "2a", 0, 0, 0], ["Sr", "4i", 0.2019, 0, 0.8045], ["Sr", "4i", 0.3969, 0, 0.6034], ["Se", "2c", 0, 0, 0.5], ["S", "4i", 0.2007, 0, 0.2981], ["S", "4i", 0.4008, 0, 0.0996]], "relaxed_in": "r²SCAN+rVV10", "starting_structure": "a calculated one from the Alexandria database"}, "ground_state": {"method": "r²SCAN+rVV10", "program": "dft", "energy_above_hull_meV_per_atom": 5, "magnetic_order": "none"}, "notes_on_the_results": {"notes": ["Those differ slightly, which adds to the error of any difference between the runs, and can by itself fail a check.", "The field's k-mesh was a little too coarse. So HSE06's response is corrected by two thirds of the change that r²SCAN shows from that mesh to a converged one, since HSE06's electronic permittivity changed by about that share in our tests. Uncorrected, the mean electronic permittivity is 4.20."]}, "run_times": {"this_property": ["HSE06 single point (10 atoms, 10 k-points): 10 s on 16 vCPUs (AMD EPYC).", "HSE06 DFPT permittivity and Born charges with their ground state (10 atoms, 10 k-points): 7.6 min on 16 vCPUs (AMD EPYC).", "r²SCAN DFPT permittivity and Born charges with their ground state (10 atoms, 10 k-points): 50 s on 4 vCPUs (AMD EPYC).", "r²SCAN DFPT permittivity and Born charges with their ground state (10 atoms, 36 k-points, further k-points of its own for the field's response): 18 s on 16 vCPUs (AMD EPYC).", "Together these used 2.2 vCPU-hours."]}}